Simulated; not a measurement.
{"formula": "Sr3Rh3P", "space_group": "C2/m", "property": "band gap", "method": {"name": "HSE06, without phonons or spin–orbit coupling", "program": "dft", "known_error": "In our tests HSE06 closed several narrow gaps, of up to 0.3 eV, and an optical one of 0.75 eV. A zero can also be false where the real crystal has a lower symmetry."}, "structure": {"cell": {"a": 11.19, "b": 4.373, "c": 14.829, "beta": 109.56}, "sites": [["Sr", "4i", 0.0152, 0, 0.3833], ["Sr", "4i", 0.1052, 0, 0.9257], ["Sr", "4i", 0.2392, 0, 0.2254], ["Rh", "4i", 0.292, 0, 0.4576], ["Rh", "4i", 0.4212, 0, 0.917], ["Rh", "4i", 0.4257, 0, 0.7481], ["P", "4i", 0.2645, 0, 0.6054]], "relaxed_in": "r²SCAN", "starting_structure": "a calculated one from the Alexandria database"}, "values": {"band_gap_eV": 0.0}, "ground_state": {"method": "r²SCAN", "program": "dft", "energy_above_hull_meV_per_atom": 35, "band_gap_eV": 0.0, "magnetic_order": "none"}, "run_times": {"this_property": ["HSE06 single point with band energies (14 atoms, 54 k-points, bands at 15 k-points): 56 s on 16 vCPUs (AMD EPYC)."]}}